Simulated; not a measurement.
{"formula": "Sc2Ni6C", "space_group": "P4/mmm", "property": "optical response and colour of a metal", "method": {"name": "r²SCAN", "program": "dft", "known_error": "In our tests on 21 metals, its reflectance near 633 nm missed the measured one by 4 percentage points in the median, but by 19 to 28 in copper, TiN and AuAl₂, and in an earlier test by 38 in VN."}, "notes": ["The spectrum is that of independent particles, without local fields or spin–orbit coupling. The free electrons' damping isn't calculated, but taken as 0.1 eV. The transitions between bands are smeared by 0.1 eV, and their lifetimes, which would smooth peaks and dips, are left out.", "A reflectance is a flat surface's at normal incidence, and the colour is that of its mirror reflection in daylight. They and ε are means over polarisations. The film is free-standing and has that mean ε, and the sunlight is AM1.5G. The sphere is far smaller than the wavelength, and a value for a range is a mean over photon energy. The dip is the lowest clear local minimum from 390 to 750 nm, and its place is only rough.", "The lowest plasmon is taken as the first energy at which ε₁ rises through zero with an ε₂ under 2, or under 5 if that zero is sharp. The strongest peak of energy loss can lie far higher. Over 8 eV ε₁ often grazes zero, so the plasmon can be many eV wide, and another zero could have counted. Its energy hasn't been tested against measurement."], "caution": "The crystal's structure or ground state is in some doubt; see the notes after the results.", "values": {"unscreened_plasma_energy_of_free_electrons_eV": 2.81, "least_unscreened_plasma_energy_over_polarisations_eV": 2.16, "polarisation_of_plasmon_and_onset": "across c", "lowest_plasmon_eV": 10.84, "interband_onset_eV": null, "reflectance_percent": {"450 nm": 46, "550 nm": 54, "633 nm": 59, "650 nm": 60}, "permittivity_at_633_nm": {"ε1": -5.6, "ε2": 25}, "dip_in_reflectance": {"wavelength_nm": 440, "reflectance_percent": 46}, "interband_ε2": {"0.5 eV": 21, "0.75 eV": 23, "1 eV": 32, "1.25 eV": 37, "1.5 eV": 37, "2 eV": 23, "3 eV": 14, "5 eV": 8.9}, "plasmonic_quality_−ε1/ε2_at_633_nm": 0.22, "colour_CIELAB": {"L*": 79, "a*": 1, "b*": 8, "C*": 8}, "sunlight_absorbed_by_an_opaque_piece_percent": 44, "daylight_through_a_10_nm_film_percent": 24, "width_of_hyperbolic_range_eV": 0.0, "absorption_of_a_small_sphere_in_water_um2_per_um3": {"400 to 700 nm": 15, "700 to 1350 nm": 3.3}, "mean_interband_ε2_from_800_to_2500_nm": 30}, "structure": {"cell": {"a": 3.82, "c": 7.262}, "sites": [["Sc", "2g", 0, 0, 0.2613], ["Ni", "2e", 0, 0.5, 0.5], ["Ni", "2f", 0, 0.5, 0], ["Ni", "2h", 0.5, 0.5, 0.2607], ["C", "1c", 0.5, 0.5, 0]], "relaxed_in": "r²SCAN", "starting_structure": "a calculated one, made by putting other elements into a structure from the Materials Project or the Crystallography Open Database and relaxing it with the learned potential PET-OMat"}, "ground_state": {"method": "r²SCAN", "program": "dft", "energy_above_hull_meV_per_atom": 36, "magnetic_order": "none"}, "notes_on_the_results": {"notes": ["The free electrons' plasma energy is 2.81 eV (3.1 across c and 2.2 along c). The plasmon is given for light polarised across c, where the crystal conducts best. That polarisation's ε₁ first rises through zero at 0.57 eV, but with an ε₂ of 29 that is too damped to count as a plasmon. The lowest zero that is sharp, or has little loss, is the plasmon at 10.84 eV.", "Up to 8 eV, the mean ε₂ of the transitions between bands has a local peak of 38 at 1.5 eV. For light polarised across c, the ε₂ of the transitions between bands is already over 1 at 0.3 eV, the lowest energy that is looked at, so no onset is given. A clear window, in which it stays under 1 just above the plasmon, is looked for only where the plasmon lies under 5 eV.", "At 633 nm, by axis, ε is 0.09 + 20i across c and −17 + 35i along c. Depending on the polarisation, it reflects 53% across c and 71% along c, a contrast of 18 points.", "The absorption of a small sphere of it in water has no strong, clear peak between 0.5 and 5 eV, but rises to 60 μm² per μm³ by 5 eV. The sphere's plasmon needs ε₁ near −3.5 and a small ε₂.", "From 2.89 eV to 3.47 eV, ε₁ is negative for one polarisation and positive for another, and that is the widest of several such stretches. But to count as hyperbolic it has to be larger in size than ε₂ in both, and no such range is 0.05 eV wide. Within that stretch it comes nearest at 3.16 eV, where ε is 3.0 + 17i across c and −2.5 + 14i along c.", "The remaining notes are on the crystal's structure and ground state.", "Another structure of this formula, one from Alexandria in space group Fm-3m, lies 29 meV per atom below the crystal."]}, "run_times": {"this_property": ["r²SCAN single point with independent-particle optics (9 atoms, 512 k-points, 145 bands, k·p interpolation between the k-points): 1.7 min on 4 vCPUs (AMD EPYC)."]}}